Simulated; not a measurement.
{"title": "Diffusion of Ir through TaSi₂, by Ta vacancies", "series": ["Guests in TaSi₂, on the Ta site", "Ir in silicides, on a metal's site"], "method": "Plane-wave PAW DFT in our DFT code, in a neutral periodic cell of the ideal crystal, of fixed size, at 0 K, with no zero-point energy or spin–orbit coupling. The learned potentials PET-MAD-S 1.6 and PET-OMat-S 1.0 proposed starting structures, and give none of the values. r²SCAN relaxed them with quicker settings: a 2×2×2 k-mesh, a smearing of 0.2 eV, coarser grids, larger cores for a host's late metals, and plane waves that fade out around 390 eV. r²SCAN's energies are single points at those structures, on a 5×5×5 mesh (interpolated from a coarser one) with that cutoff at 570 eV and a search for lower electronic and magnetic states, and are extrapolated from a smearing of 0.1 eV to none. PBEsol, RPBE and optB86b-vdW gave single points on the coarse mesh, with spin only where r²SCAN has moments and with those structures stretched to each one's own lattice, and take r²SCAN's correction for the mesh. Tantalum has 13 valence electrons.", "search": "As the barrier was high, each potential led a search of its own. In the one that is kept, the potential found 16 forms and tried 70 paths between them. Over both, r²SCAN made 65 relaxations, screened the saddles that could matter by single points, and made 59 climbing-image elastic bands, from bent starts. No saddle's vibrations were calculated. The search allows one vacancy, within 5.9 Å of the guest, and at most one host atom on a wrong site, so it leaves out clusters of vacancies. This is diffusion through the perfect lattice, while in a real film grain boundaries are often much faster.", "definitions": "The migration barrier is the highest saddle of the lowest path found on which the guest can travel without end, over the defect's lowest form. The pair has to travel as a whole, so the vacancy must also get round the guest, or leave it and come back. A binding energy is positive where the two attract. The activation energies are the highest saddle over the lone guest on its site, with and without the cost of making the vacancy, and hold at low temperature while few guests are paired. But where a vacancy costs less than the binding energy, most guests on these sites are paired in equilibrium, so the one with equilibrium vacancies counts from the pair, and equals the migration barrier. Clusters aren't allowed for. A guest that prefers another sort of site has to pay that difference too. A removed host atom goes to a reservoir at either of two limits. Each is where the host meets that pure element (body-centred cubic Ta; diamond-cubic Si) or, if that comes first, where the other element's vacancies cost nothing. Each method has its own limits, which are named as in r²SCAN. These are outer bounds, which ignore antisites, the host's other compounds and any that the guest would form. A relaxation volume is by how much the defect would swell the crystal at a fixed shape (which the bulk modulus also assumes), and directions are on the conventional cell's three axes.", "known_errors": "Against measurements, the main method's activation energies with equilibrium vacancies, taken at a pure element's chemical potential or midway between the two and not at these records' narrower limits, were 51% off on average (2.25 eV, and at worst 101% too high, for Mo in MoSi₂) for 10 cases in TiC, ZrC, NbC, NiAl, MoSi₂, TiSi₂, CoSi₂ and TiN, and 9 were too high. That misses our mark for the values. The other functionals erred alike. The cell's size and the search's limits explain a part. The rest, which wasn't tested, is probably that real samples are off stoichiometry, and diffuse by clusters of defects or along boundaries. So diffusion in a real film may be many decades faster. The barrier wasn't checked apart from the other terms. In tests, a final mesh 1.6 times as dense moved 9 barriers by 0.01 eV on average (0.4% of their size, and 0.03 eV at most), and 21 vacancies' formation energies by 0.03 eV on average (1.4% of their size, and 0.13 eV at most). Cells of twice the size moved 14 barriers by 0.09 eV on average (3.0% of their size, and 0.39 eV at most), and 12 vacancies' formation energies by 0.07 eV on average (2.3% of their size, and 0.29 eV at most). VASP in our DFT code's place moved 7 barriers by 0.01 eV on average (0.3% of their size, and 0.02 eV at most), and 4 vacancies' formation energies by 0.01 eV on average (0.3% of their size, and 0.02 eV at most). The search can miss a lower path or form. Of 53 routes that a test searched again, twice as hard and with other potentials, 4 ended with a saddle or a resting form over 0.1 eV lower, and 2 with one that much higher, by up to 23% of the barrier. Binding energies are less sure in proportion. The denser mesh moved 7 of them by 0.03 eV on average (9% of their size, and 0.06 eV at most), and the larger cells moved 10 by 0.04 eV (10%, and 0.14 eV at most).", "doubts": ["Some of these results are doubtful; see the notes after them."], "host": {"name": "TaSi₂", "structure": "CrSi₂ type", "space_group": "P6_222 (180)", "r²SCAN lattice constants, Å": [4.777, 4.777, 6.556], "r²SCAN bulk modulus, GPa": 196, "supercell": "162 sites, at least 13.11 Å from their images", "formation energy, eV per atom": {"r²SCAN": -0.46, "PBEsol": -0.58, "RPBE": -0.44, "optB86b-vdW": -0.45}, "r²SCAN mean Bader charges, e": {"Ta": 0.94, "Si": -0.47}, "r²SCAN chemical potentials, in eV from the pure elements'": {"Ta-rich": {"Ta": 0.0, "Si": -0.69}, "Si-rich": {"Ta": -1.38, "Si": 0.0}}}, "values": {"migration barrier, eV": {"r²SCAN": 5.73, "PBEsol": 5.63, "RPBE": 5.31, "optB86b-vdW": 5.39}, "vacancy's formation energy, eV": {"against pure Ta": {"r²SCAN": 3.4, "PBEsol": 3.29, "RPBE": 2.99, "optB86b-vdW": 3.09}, "Ta-rich": {"r²SCAN": 3.4, "PBEsol": 3.29, "RPBE": 2.99, "optB86b-vdW": 3.09}, "Si-rich": {"r²SCAN": 2.02, "PBEsol": 1.54, "RPBE": 1.66, "optB86b-vdW": 1.73}}, "activation energy with equilibrium vacancies, eV": {"Ta-rich": {"r²SCAN": 8.68, "PBEsol": 8.55, "RPBE": 7.94, "optB86b-vdW": 8.12}, "Si-rich": {"r²SCAN": 7.3, "PBEsol": 6.8, "RPBE": 6.61, "optB86b-vdW": 6.75}}, "binding energy of the lowest pair, eV": {"r²SCAN": 0.44, "PBEsol": 0.37, "RPBE": 0.36, "optB86b-vdW": 0.37}, "activation energy at a fixed concentration of vacancies, eV": {"r²SCAN": 5.28, "PBEsol": 5.26, "RPBE": 4.95, "optB86b-vdW": 5.03}, "r²SCAN binding energy of a pair 4.68 Å apart, partly with the quicker settings, eV": 0.01, "the path's highest hop that moves the guest": {"in which": "the guest moves 2.66 Å", "its top over the lowest pair, eV": {"r²SCAN": 4.14, "PBEsol": 4.4, "RPBE": 3.83, "optB86b-vdW": 4.02}}, "directions": "That barrier is for travel along [0 1 0] or any equivalent. A vacancy that goes further than 5.9 Å from the guest wasn't tried, and might open more directions at that barrier.", "migration barrier in all three dimensions (an upper bound), eV": {"r²SCAN": 5.9, "PBEsol": 5.75, "RPBE": 5.45, "optB86b-vdW": 5.56}, "agreement": "r²SCAN, PBEsol, RPBE and optB86b-vdW put the migration barrier from 5.31 to 5.73 eV, a spread of 7% of r²SCAN's value."}, "rates": {"about": "Each is log₁₀ of a rate in s⁻¹, as ν exp(−E/kT) with that functional's energy. ν is 3.8 THz, the frequency in a sine-shaped well of the limiting hop's r²SCAN height, length and mass. That leaves out the entropy and the number of equivalent hops, which can add two or more decades, and an error of 0.1 eV is 0.75 decades at 400 °C.", "one pair's passages over the highest saddle": {"100 °C": {"r²SCAN": -64.7, "PBEsol": -63.4, "RPBE": -59.1, "optB86b-vdW": -60.3}, "400 °C": {"r²SCAN": -30.3, "PBEsol": -29.6, "RPBE": -27.2, "optB86b-vdW": -27.8}, "800 °C": {"r²SCAN": -14.3, "PBEsol": -13.9, "RPBE": -12.4, "optB86b-vdW": -12.8}}}, "the lowest form, in r²SCAN": {"form": "The guest is on a site of Ta, 0.14 Å from its centre. Empty site: Ta (3.1 Å from the guest).", "guest's nearest atoms' distances, Å": {"Si": [2.53, 2.55, 2.6, 2.64, 2.64, 2.67, 2.67, 2.8, 2.81, 3.05], "Ta": [3.19, 3.28]}, "guest's Bader charge, e": -1.27, "guest's Bader volume, Å³": 20.4, "guest's moment, μB": 0.0, "relaxation volume, Å³": -8.9, "atoms around the guest (x y z from it, Å)": "Si 1.22 0.51 2.16; Si -1.25 -0.68 2.12; Si -1.25 0.50 -2.22; Si -0.09 2.63 0.02; Si 1.20 -0.77 -2.23; Si -2.32 1.32 0.07; Si 2.38 1.21 -0.06; Si 2.39 -1.46 -0.02; Si -2.40 -1.46 -0.07; Si -0.01 -3.05 -0.05; Ta 1.20 1.95 -2.23; Ta 1.18 -2.19 2.14; Ta -1.20 -2.20 -2.22"}, "the highest saddle, in r²SCAN": {"on a hop in which": "an atom of Ta moves 3.25 Å", "that atom's nearest atoms' distances, Å": {"Si": [2.38, 2.38, 2.52, 2.63, 2.66, 2.72]}, "guest's nearest atoms' distances, Å": {"Si": [2.51, 2.54, 2.54, 2.54, 2.54, 2.64, 2.66, 2.83, 2.94, 3.2], "Ta": [3.03, 3.25]}, "guest's Bader charge, e": -1.31, "guest's Bader volume, Å³": 19.9, "guest's moment, μB": 0.0, "relaxation volume, Å³": 1.0, "atoms around the guest (x y z from it, Å)": "Si -2.26 1.05 -0.33; Si 1.07 -0.42 -2.26; Si 1.08 0.82 2.14; Si 2.27 -1.14 -0.02; Si -1.42 -0.32 2.08; Si -0.16 -2.63 -0.05; Si 2.17 1.55 -0.05; Si -1.25 0.81 -2.41; Si -2.65 -1.29 -0.10; Ta 1.04 -1.86 2.16; Si -0.32 3.19 -0.02; Ta -1.38 -1.87 -2.28; Ta 0.99 2.30 -2.23"}, "path": {"about": "Energies here are r²SCAN's with the quicker settings, over form A, which is the lowest with the final ones. These hops can be repeated without end, and each round advances the guest by 2.39 Å along [0 1 0] on average.", "forms": {"A": {"energy, eV": 0.0, "form": "The guest is on a site of Ta, 0.14 Å from its centre. Empty site: Ta (3.1 Å from the guest)."}, "B": {"energy, eV": 0.32, "form": "The guest is on a site of Ta, 0.11 Å from its centre. Empty site: Ta (4.9 Å from the guest)."}, "C": {"energy, eV": 3.89, "form": "The guest lies off the sites, 1.69 Å from the nearest. Empty or shared sites: Si (1.7 Å from the guest), Si (1.7 Å from the guest), Ta (2.6 Å from the guest), Ta (2.6 Å from the guest). An atom of Si lies off the sites, 2.21 Å from the guest. An atom of Si lies off the sites, 2.21 Å from the guest."}}, "hops": [{"from": "A", "to": "B", "in which": "an atom of Ta moves 3.25 Å", "top, eV": 5.75}, {"from": "B", "to": "C", "in which": "the guest moves 2.66 Å", "top, eV": 4.11}, {"from": "C", "to": "B", "in which": "the guest moves 2.66 Å", "top, eV": 4.11}, {"from": "B", "to": "A", "in which": "an atom of Ta moves 3.25 Å", "top, eV": 5.75}, {"from": "A", "to": "A", "in which": "the guest moves 3.03 Å", "top, eV": 3.41}]}, "notes_on_the_results": {"doubts": ["A host atom's hop limits the path, and atoms can take wrong sites well under its top. Cycles with two host atoms on wrong sites weren't tried, so the barrier is an upper bound."]}, "run_times": ["r²SCAN relaxation of the perfect supercell, in our DFT code (162 atoms): 145 s on 16 vCPUs (AMD EPYC).", "r²SCAN single points at the full cutoff, on the fine mesh with a search for lower electronic states, and on the coarse mesh, in our DFT code, 3 runs (161 to 162 atoms): 801 to 1,001 s each on 32 vCPUs (AMD EPYC, Intel Xeon).", "single points in PBEsol, RPBE, optB86b-vdW, in our DFT code, 3 runs (161 to 162 atoms): 325 to 451 s each on 8 vCPUs (AMD EPYC).", "relaxations of a reference crystal or molecule in each functional, in our DFT code, 8 runs (1 to 9 atoms): 8 to 128 s each on 8 vCPUs (AMD EPYC).", "a search for forms and paths with the learned potential PET-OMat-S 1.0, which only proposes structures (161 atoms): 1,680 s on 8 vCPUs (AMD EPYC).", "a stretch of the search for the lowest path, which is many r²SCAN relaxations and elastic bands, in our DFT code, 6 runs (161 atoms): 2,782 to 14,018 s each on 16 vCPUs (AMD EPYC, Intel Xeon).", "a stretch of the search for the lowest path, which is many r²SCAN relaxations and elastic bands, in our DFT code, 2 runs (161 atoms): 116 to 1,832 s each on one H100.", "a search for forms and paths with the learned potential PET-MAD-S 1.6, which only proposes structures (161 atoms): 2,035 s on 8 vCPUs (AMD EPYC).", "r²SCAN single points at the full cutoff, on the fine mesh with a search for lower electronic states, and on the coarse mesh, in our DFT code, 6 runs (161 atoms): 44 to 93 s each on one H100.", "single points in PBEsol, RPBE, optB86b-vdW, in our DFT code (161 atoms): 126 s on one H100.", "a search for single sites' forms with the learned potential PET-OMat-S 1.0, which only proposes structures, 2 runs (161 to 162 atoms): 51 to 294 s each on 4 vCPUs (Intel Xeon).", "r²SCAN relaxations of one site, in our DFT code, 2 runs (161 to 162 atoms): 329 to 478 s each on 8 vCPUs (AMD EPYC, Intel Xeon)."]}